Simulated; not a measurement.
{"formula": "Ca4O(PO4)2", "space_group": "P2_1", "property": "electric field gradients and quadrupole couplings", "method": {"name": "r²SCAN", "program": "dft", "known_error": "In our tests on 74 crystals, 83 quadrupole couplings of various elements lay typically 10% from the measured ones, and within 25% four times in five, though small ones can be far off."}, "notes": ["The gradients are for atoms at rest. Vzz is the tensor's principal value of largest size. A coupling is the size of eQVzz/h, for the isotope's tabulated quadrupole moment Q (Stone, IAEA, INDC(NDS)-0833, 2021). A site's number counts its element's sites in the structure's order.", "The remaining notes are on the crystal's structure and ground state.", "The gap in r²SCAN is typically 20 to 30% too narrow, by our tests."], "caution": "Some of these results are doubtful; see the notes after them.", "values": {"sites": {"Ca1": {"Vzz_1e21_V_per_m2": -5.25, "asymmetry": 0.25, "isotope": "43Ca", "quadrupole_coupling_size_MHz": 5.17, "highest_NQR_line_MHz": 1.1}, "Ca2": {"Vzz_1e21_V_per_m2": -3.08, "asymmetry": 0.64, "isotope": "43Ca", "quadrupole_coupling_size_MHz": 3.04, "highest_NQR_line_MHz": 0.623}, "Ca3": {"Vzz_1e21_V_per_m2": -6.95, "asymmetry": 0.18, "isotope": "43Ca", "quadrupole_coupling_size_MHz": 6.86, "highest_NQR_line_MHz": 1.46}, "Ca4": {"Vzz_1e21_V_per_m2": 3.86, "asymmetry": 0.97, "isotope": "43Ca", "quadrupole_coupling_size_MHz": 3.81, "highest_NQR_line_MHz": 0.734}, "Ca5": {"Vzz_1e21_V_per_m2": 3.84, "asymmetry": 0.13, "isotope": "43Ca", "quadrupole_coupling_size_MHz": 3.79, "highest_NQR_line_MHz": 0.811}, "Ca6": {"Vzz_1e21_V_per_m2": -2.56, "asymmetry": 0.72, "isotope": "43Ca", "quadrupole_coupling_size_MHz": 2.53, "highest_NQR_line_MHz": 0.512}, "Ca7": {"Vzz_1e21_V_per_m2": 4.12, "asymmetry": 0.69, "isotope": "43Ca", "quadrupole_coupling_size_MHz": 4.06, "highest_NQR_line_MHz": 0.826}, "Ca8": {"Vzz_1e21_V_per_m2": -3.86, "asymmetry": 0.28, "isotope": "43Ca", "quadrupole_coupling_size_MHz": 3.8, "highest_NQR_line_MHz": 0.809}, "P1": {"Vzz_1e21_V_per_m2": 1.12, "asymmetry": 0.19}, "P2": {"Vzz_1e21_V_per_m2": 0.88, "asymmetry": 0.39}, "P3": {"Vzz_1e21_V_per_m2": 1.0, "asymmetry": 0.73}, "P4": {"Vzz_1e21_V_per_m2": -1.54, "asymmetry": 0.57}, "O1": {"Vzz_1e21_V_per_m2": 7.73, "asymmetry": 0.15, "Vzz_axis": "towards a neighbouring P", "isotope": "17O", "quadrupole_coupling_size_MHz": 4.79, "highest_NQR_line_MHz": 1.43}, "O2": {"Vzz_1e21_V_per_m2": 7.58, "asymmetry": 0.2, "Vzz_axis": "towards a neighbouring P", "isotope": "17O", "quadrupole_coupling_size_MHz": 4.69, "highest_NQR_line_MHz": 1.4}, "O3": {"Vzz_1e21_V_per_m2": 8.06, "asymmetry": 0.08, "Vzz_axis": "towards a neighbouring P", "isotope": "17O", "quadrupole_coupling_size_MHz": 4.99, "highest_NQR_line_MHz": 1.5}, "O4": {"Vzz_1e21_V_per_m2": 8.18, "asymmetry": 0.09, "Vzz_axis": "towards a neighbouring P", "isotope": "17O", "quadrupole_coupling_size_MHz": 5.06, "highest_NQR_line_MHz": 1.52}, "O5": {"Vzz_1e21_V_per_m2": 7.74, "asymmetry": 0.3, "Vzz_axis": "towards a neighbouring P", "isotope": "17O", "quadrupole_coupling_size_MHz": 4.79, "highest_NQR_line_MHz": 1.41}, "O6": {"Vzz_1e21_V_per_m2": 7.39, "asymmetry": 0.15, "Vzz_axis": "towards a neighbouring P", "isotope": "17O", "quadrupole_coupling_size_MHz": 4.57, "highest_NQR_line_MHz": 1.36}, "O7": {"Vzz_1e21_V_per_m2": 7.66, "asymmetry": 0.18, "Vzz_axis": "towards a neighbouring P", "isotope": "17O", "quadrupole_coupling_size_MHz": 4.74, "highest_NQR_line_MHz": 1.41}, "O8": {"Vzz_1e21_V_per_m2": 1.17, "asymmetry": 0.24, "Vzz_axis": "at 80° to its shortest bond (to Ca)", "isotope": "17O", "quadrupole_coupling_size_MHz": 0.727, "highest_NQR_line_MHz": 0.216}, "O9": {"Vzz_1e21_V_per_m2": 7.59, "asymmetry": 0.27, "Vzz_axis": "towards a neighbouring P", "isotope": "17O", "quadrupole_coupling_size_MHz": 4.7, "highest_NQR_line_MHz": 1.39}, "O10": {"Vzz_1e21_V_per_m2": -1.48, "asymmetry": 0.98, "isotope": "17O", "quadrupole_coupling_size_MHz": 0.916, "highest_NQR_line_MHz": 0.243}, "O11": {"Vzz_1e21_V_per_m2": 8.06, "asymmetry": 0.23, "Vzz_axis": "towards a neighbouring P", "isotope": "17O", "quadrupole_coupling_size_MHz": 4.99, "highest_NQR_line_MHz": 1.48}, "O12": {"Vzz_1e21_V_per_m2": 8.14, "asymmetry": 0.07, "Vzz_axis": "towards a neighbouring P", "isotope": "17O", "quadrupole_coupling_size_MHz": 5.04, "highest_NQR_line_MHz": 1.51}, "O13": {"Vzz_1e21_V_per_m2": 7.94, "asymmetry": 0.19, "Vzz_axis": "towards a neighbouring P", "isotope": "17O", "quadrupole_coupling_size_MHz": 4.91, "highest_NQR_line_MHz": 1.46}, "O14": {"Vzz_1e21_V_per_m2": 7.97, "asymmetry": 0.26, "Vzz_axis": "towards a neighbouring P", "isotope": "17O", "quadrupole_coupling_size_MHz": 4.93, "highest_NQR_line_MHz": 1.46}, "O15": {"Vzz_1e21_V_per_m2": 7.08, "asymmetry": 0.18, "Vzz_axis": "towards a neighbouring P", "isotope": "17O", "quadrupole_coupling_size_MHz": 4.39, "highest_NQR_line_MHz": 1.31}, "O16": {"Vzz_1e21_V_per_m2": 7.51, "asymmetry": 0.05, "Vzz_axis": "towards a neighbouring P", "isotope": "17O", "quadrupole_coupling_size_MHz": 4.65, "highest_NQR_line_MHz": 1.39}, "O17": {"Vzz_1e21_V_per_m2": 6.95, "asymmetry": 0.18, "Vzz_axis": "towards a neighbouring P", "isotope": "17O", "quadrupole_coupling_size_MHz": 4.3, "highest_NQR_line_MHz": 1.28}, "O18": {"Vzz_1e21_V_per_m2": 8.14, "asymmetry": 0.06, "Vzz_axis": "towards a neighbouring P", "isotope": "17O", "quadrupole_coupling_size_MHz": 5.04, "highest_NQR_line_MHz": 1.51}}}, "structure": {"cell": {"a": 6.999, "b": 11.944, "c": 9.432, "beta": 90.85}, "sites": [["Ca", "2a", 0.0133, 0, 0.3628], ["Ca", "2a", 0.0324, 0.7748, 0.8935], ["Ca", "2a", 0.2301, 0.2348, 0.4683], ["Ca", "2a", 0.248, 0.5098, 0.0127], ["Ca", "2a", 0.2583, 0.0395, 0.7436], ["Ca", "2a", 0.2708, 0.7312, 0.2526], ["Ca", "2a", 0.4675, 0.2297, 0.1027], ["Ca", "2a", 0.4867, 0.9848, 0.4127], ["P", "2a", 0.2319, 0.3229, 0.7852], ["P", "2a", 0.239, 0.008, 0.0895], ["P", "2a", 0.2368, 0.4726, 0.3198], ["P", "2a", 0.2904, 0.7571, 0.6248], ["O", "2a", 0.0425, 0.2985, 0.7064], ["O", "2a", 0.0797, 0.5491, 0.2612], ["O", "2a", 0.0825, 0.958, 0.9929], ["O", "2a", 0.096, 0.6955, 0.6263], ["O", "2a", 0.1653, 0.1172, 0.1596], ["O", "2a", 0.2089, 0.4347, 0.4745], ["O", "2a", 0.2288, 0.2952, 0.9446], ["O", "2a", 0.2309, 0.0592, 0.5099], ["O", "2a", 0.2476, 0.3655, 0.227], ["O", "2a", 0.2645, 0.6932, 0.0156], ["O", "2a", 0.2705, 0.4509, 0.774], ["O", "2a", 0.2901, 0.9293, 0.2137], ["O", "2a", 0.2891, 0.8419, 0.75], ["O", "2a", 0.3276, 0.8143, 0.4835], ["O", "2a", 0.3851, 0.2528, 0.7113], ["O", "2a", 0.4137, 0.0373, -0.0014], ["O", "2a", 0.4218, 0.5406, 0.314], ["O", "2a", 0.4585, 0.6748, 0.6578]], "relaxed_in": "r²SCAN", "starting_structure": "a measured one from the Crystallography Open Database"}, "ground_state": {"method": "r²SCAN", "program": "dft", "energy_above_hull_meV_per_atom": 0, "magnetic_order": "none"}, "notes_on_the_results": {"notes": ["By Löwdin's projections, O12's p orbital along the axis of Vzz holds 1.56 electrons, and the two across it 1.77 each on average; O18's p orbital along the axis of Vzz holds 1.56 electrons, and the two across it 1.77 each on average; O4's p orbital along the axis of Vzz holds 1.56 electrons, and the two across it 1.78 each on average. These counts move charge from anions to cations, so they compare only between sites with like neighbours, and to about 0.03 electron. In our tests such counts followed large changes of a gradient, but not always those of about 10%.", "Where the asymmetry is near 1, Vzz's sign and axis say little."]}, "run_times": {"this_property": ["r²SCAN single point with electric field gradients (60 atoms, 48 k-points): 58 s on 16 vCPUs (AMD EPYC).", "r²SCAN single point (60 atoms, 48 k-points): 79 s on 16 vCPUs (AMD EPYC).", "Together these used 37 vCPU-minutes."]}}